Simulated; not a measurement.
{"formula": "Co3(BO3)(PO4)", "space_group": "Cm", "property": "spontaneous polarisation and its reversal", "method": {"name": "r²SCAN+U (U = 2.3 eV on Co), with a search for a non-polar structure from which the Berry phase could be followed, at 0 K", "program": "The DFT code, with our own scripts for that search", "known_error": "The error of these figures isn't known, since our tests against measurement counted no such run."}, "notes": ["Of six far references that were found, DFT was given only the two that a learned potential, PET-OMat, chose after relaxing each itself. No value here is the potential's.", "References were sought only in the cell of the crystal's magnetic order. An antipolar order that needs a larger cell wasn't tried, and could lie far lower, even below the crystal.", "The search can miss a real ferroelectric, as in our tests it did NaNO₂, which reverses by turning its groups.", "The remaining notes are on the crystal's structure and ground state.", "In our tests on oxides, the gap in r²SCAN with a U missed measured ones by 0.5 eV on average, and was about as often too wide as too narrow.", "r²SCAN+U can choose the wrong magnetic order, or give one to a crystal that really has none."], "caution": "Some of these results are doubtful; see the notes after them.", "values": {"spontaneous_polarisation_μC_per_cm2": null, "switching_barrier_upper_bound_meV_per_atom": null, "polar_well_depth_upper_bound_meV_per_atom": null, "ideal_switching_field_upper_bound_MV_per_cm": null}, "structure": {"cell": {"a": 9.823, "b": 12.694, "c": 4.899, "beta": 119.7}, "sites": [["Co", "4b", 0, 0.1106, 0], ["Co", "4b", 0.0176, 0.3578, 0.0544], ["Co", "4b", 0.1921, 0.2457, 0.693], ["B", "4b", 0.3593, 0.2829, 0.3561], ["P", "2a", 0.1898, 0, 0.693], ["P", "2a", 0.6527, 0, 0.7145], ["O", "2a", 0.044, 0, 0.7344], ["O", "2a", 0.1403, 0, 0.3417], ["O", "2a", 0.5669, 0, 0.9072], ["O", "2a", 0.8315, 0, 0.9358], ["O", "4b", 0.1061, 0.4002, 0.5111], ["O", "4b", 0.209, 0.2797, 0.1096], ["O", "4b", 0.2864, 0.0997, 0.8502], ["O", "4b", 0.3888, 0.2781, 0.6622], ["O", "4b", 0.4845, 0.2858, 0.3001]], "relaxed_in": "r²SCAN+U (U = 2.3 eV on Co)", "starting_structure": "a measured one from the Crystallography Open Database"}, "ground_state": {"method": "r²SCAN+U", "program": "dft", "energy_above_hull_meV_per_atom": 5, "magnetic_order": "antiferromagnetic"}, "notes_on_the_results": {"notes": ["This run failed a check, so its figures are only in these notes, as calculated, and aren't given as values. The non-polar structure that was found is so distant that, without a firm path to it, it says little of the polar well.", "No polarisation or barrier is given. The reference is a non-polar structure halfway to the reversed crystal, but a point on the way to it couldn't be calculated. Each atom is taken straight to a nearby place of its kind in the reversed copy, so routes on which a group turns far, and most on which layers slide, aren't tried.", "Relaxed with its symmetry held, the reference has space group C2/m, and came out 267 meV per atom above the crystal.", "With its own axes and origin, it has a = 7.951 Å, b = 13.67 Å, c = 5.429 Å and beta = 105.49°, with Co at 4e (0.25, 0.25, 0), Co at 8j (0.1456, 0.1035, 0.2548), B at 4h (0, 0.305, 0.5), P at 4i (0.2335, 0, 0.8117), O at 4g (0, 0.1977, 0), O at 4i (0.0286, 0, 0.7544), O at 4i (0.281, 0, 0.5535), O at 8j (0.1578, 0.2987, 0.6197) and O at 8j (0.207, 0.4076, 0.0296).", "Another reference, in space group C2/m, lies 306 meV per atom above the crystal. It gives no polarisation, since a point on the way to it couldn't be calculated.", "The lowest reference did relax, but we give no depth for the polar well where a calculation on its route failed or is in doubt.", "The search found only far references, which take a large shear, or a shift of over 1.2 Å for some atom or 0.56 Å as a root mean square. A real crystal may well not switch by so long a route.", "With a U this crystal's electrons have several states, which weren't searched again in the reference. That could therefore lie lower, so its energy, the well's depth and the field aren't given as values. Where a reference slides back into the crystal, it is relaxed again from a symmetric filling of the orbitals, which can leave it tens of meV per atom too high."]}, "run_times": {"this_property": ["The learned potential PET-OMat, screening of polarisation-switching paths (48 atoms, 6 paths): 60 s on 4 vCPUs (Intel Xeon).", "r²SCAN+U relaxation, 4 runs (48 atoms, spin-polarised): from 34 s (18 k-points, 2 steps) to 5.7 min (3×3×3 k-mesh, 21 steps) on 16 vCPUs (Intel Xeon), summing to 9.9 min.", "r²SCAN+U single point, 2 runs (48 atoms, spin-polarised): 52 s (63 k-points) and 2.9 min (81 k-points) on 16 vCPUs.", "r²SCAN+U single point with band energies, 5 runs (48 atoms, spin-polarised): from 86 s (81 k-points, bands at 38 k-points) to 3.6 min (81 k-points, bands at 52 k-points) on 16 vCPUs, summing to 12 min.", "r²SCAN+U single point with Berry-phase polarisation, with its SCF unconverged, 6 runs (48 atoms, spin-polarised): from 3.1 min to 11 min (both of those: 3×3×3 k-mesh) on 16 vCPUs, summing to 39 min.", "Together these used 17 vCPU-hours."]}}